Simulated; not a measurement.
{"formula": "CaCu", "space_group": "Cmcm", "property": "orbital make-up of the electronic states", "method": {"name": "r²SCAN, with Löwdin's projections of the states", "program": "our DFT code", "known_error": "In our tests on 61 crystals, our DFT code and VASP agreed within 0.05 eV on a centre and 1 point on a share nine times in ten, but another choice of orbitals often changes a share by 10 to 60% of itself, and typically moves a centre by 0.1 eV, or by 0.3 for an early metal's d and 0.7 for a metal's p."}, "notes": ["Our DFT code projects the states on free atoms' orbitals, made orthogonal by Löwdin's method, and our own script averages over energy, so counts and shares are approximate.", "A shell's centre is the mean energy of the middle 80% of its filled states, over all its element's atoms, and its marks are the means around their 10% and 90% points. Its count includes its share of the bonds, so a formally empty shell has one too.", "Energies are from the Fermi level, and states are counted down to −12 eV. A shell may have gaps between its marks, so its centre is a mean and needn't be a level. Weight in a distant band can pull a mark far out, and the centre too.", "Densities of states are of both spins, and are converged to about 5%, except beside narrow peaks and in dips. Those at the Fermi level are averaged over about 0.1 eV, so beside a steep edge they take in its tail.", "The empty d shell of Ca is projected on for the shares, and not for the counts.", "The d shell of Ca is wide enough to take in part of the neighbours' states, so its weight at the Fermi level can be too high."], "caution": "Some of these results are doubtful; see the notes after them.", "values": {"filled_shells": {"Cu 3d": {"electrons_per_atom": 9.9, "centre_eV": -3.06, "lower_mark_eV": -3.6, "upper_mark_eV": -2.4}}, "states_at_the_fermi_level_per_eV_per_atom": 0.53, "mean_states_per_eV_per_atom_in_ranges_from_the_fermi_level": {"−1.5 to 0 eV": 0.37, "−0.3 to 0 eV": 0.45, "0 to 0.3 eV": 0.6, "0 to 1.5 eV": 0.8}, "shares_at_the_fermi_level_percent": {"Ca 3d": 47, "Cu 3d": 6, "the rest": 48}, "states_at_the_fermi_level_per_eV_per_atom_of_its_element": {"Ca 3d": 0.49, "Cu 3d": 0.06}}, "structure": {"cell": {"a": 4.161, "b": 10.741, "c": 4.223}, "sites": [["Ca", "4c", 0, 0.1419, 0.25], ["Cu", "4c", 0, 0.4424, 0.25]], "relaxed_in": "r²SCAN", "starting_structure": "a calculated one from the Open Quantum Materials Database"}, "ground_state": {"method": "r²SCAN", "program": "our DFT code", "energy_above_hull_meV_per_atom": 0, "magnetic_order": "none"}, "notes_on_the_results": {"notes": ["Within 1.5 eV of the Fermi level the density of states, per eV and atom and averaged over about 0.1 eV, is highest (1.23) at the upper end of that range. Within 1.5 eV of the Fermi level it is lowest (0.22) at −1.15 eV.", "The rest of the states lies in shells that aren't named, such as most elements' outer s, or in no orbital, as between the atoms. At the Fermi level it is so large that the named shells are a poor description. Most metals' empty p shells aren't projected on, so their neighbours' counts and shares take in part of that weight."]}, "run_times": {"this_property": ["Our DFT code, r²SCAN single point with density of states, 2 runs (4 atoms, 9×9×9 k-mesh, 4,624-point k-mesh for the density of states): 10 to 21 s each on 16 vCPUs.", "Of these, the runs added for the analysis of the shells (methods run: r²SCAN) used 5.6 vCPU-minutes.", "Of these, the runs added for the analysis of the Fermi level (methods run: r²SCAN) used 2.7 vCPU-minutes.", "A calculation may also rest on runs that weren't added for it."]}}